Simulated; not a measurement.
{"formula": "Pt", "space_group": "P6_3/mmc", "property": "orbital make-up of the electronic states", "method": {"name": "r²SCAN, with Löwdin's projections of the states", "program": "our DFT code", "known_error": "In our tests on 61 crystals, our DFT code and VASP agreed within 0.05 eV on a centre and 1 point on a share nine times in ten, but another choice of orbitals often changes a share by 10 to 60% of itself, and typically moves a centre by 0.1 eV, or by 0.3 for an early metal's d and 0.7 for a metal's p."}, "notes": ["Our DFT code projects the states on free atoms' orbitals, made orthogonal by Löwdin's method, and our own script averages over energy, so counts and shares are approximate.", "A shell's centre is the mean energy of the middle 80% of its filled states, over all its element's atoms, and its marks are the means around their 10% and 90% points. Its count includes its share of the bonds, so a formally empty shell has one too.", "Energies are from the Fermi level, and states are counted down to −12 eV. A shell may have gaps between its marks, so its centre is a mean and needn't be a level. Weight in a distant band can pull a mark far out, and the centre too.", "Densities of states are of both spins, and are converged to about 5%, except beside narrow peaks and in dips. Those at the Fermi level are averaged over about 0.1 eV, so beside a steep edge they take in its tail.", "The rest of the states lies in shells that aren't named, such as most elements' outer s, or in no orbital, as between the atoms. Most metals' empty p shells aren't projected on, so their neighbours' counts and shares take in part of that weight.", "These states are calculated without spin–orbit coupling, which would split Pt 5d."], "caution": "The crystal's structure or ground state is in some doubt; see the notes after the results.", "values": {"filled_shells": {"Pt 5d": {"electrons_per_atom": 8.9, "centre_eV": -3.4, "lower_mark_eV": -6.2, "upper_mark_eV": -0.6}}, "states_at_the_fermi_level_per_eV_per_atom": 1.73, "mean_states_per_eV_per_atom_in_ranges_from_the_fermi_level": {"−1.5 to 0 eV": 1.34, "−0.3 to 0 eV": 1.72, "0 to 0.3 eV": 1.6, "0 to 1.5 eV": 0.58}, "shares_at_the_fermi_level_percent": {"Pt 5d": 96, "the rest": 4}, "states_at_the_fermi_level_per_eV_per_atom_of_its_element": {"Pt 5d": 1.67}}, "structure": {"cell": {"a": 2.759, "c": 9.31}, "sites": [["Pt", "2a", 0, 0, 0], ["Pt", "2c", "1/3", "2/3", 0.25]], "relaxed_in": "r²SCAN", "starting_structure": "a calculated one from the Alexandria database"}, "ground_state": {"method": "r²SCAN", "program": "our DFT code", "energy_above_hull_meV_per_atom": 35, "magnetic_order": "none"}, "notes_on_the_results": {"notes": ["Within 1.5 eV of the Fermi level the density of states, per eV and atom and averaged over about 0.1 eV, is highest (1.77) at −0.25 eV. Within 1.5 eV of the Fermi level it is lowest (0.27) at +1.15 eV.", "The remaining notes are on the crystal's structure and ground state.", "Another structure of this formula, a measured one (COD 4334349) in space group Fm-3m, lies 33 meV per atom below the crystal."]}, "run_times": {"this_property": ["Our DFT code, r²SCAN single point with density of states (4 atoms, 900 k-points, 5,103-point k-mesh for the density of states): 14 s on 4 vCPUs (AMD EPYC)."]}}